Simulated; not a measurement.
{"material": "amorphous Si₇₆B₂₄ oxide", "family": "silicate glasses and oxynitrides", "design": {"base": "Si", "second": "B", "second_percent": 24, "third": null, "third_percent": 0, "fourth": null, "fourth_percent": 0, "nitrogen": 0}, "nominal_atomic_percent": {"B": 8.33, "O": 65.28, "Si": 26.39}, "method": "One cell of this glass, which learned potentials quenched from the melt and DFT then relaxed. One cell's values scatter about the glass's. Springs kept the hot anions from pairing. So fast a quench leaves more disorder than a real glass has, and the composition may really crystallise or unmix. VASP then calculated the cells in r²SCAN+rVV10 at one k-point, without spin. A cell counts as relaxed if no force is over 0.15 eV/Å. A learned potential proposes how the ions follow a strain or a field, and directions in which it slides are pinned. That can leave one cell's modulus a fifth too high. The moduli are Voigt's averages, an upper bound. Neighbours are counted within 1.32 times the cation's usual distance to its three nearest anions, and their means are over the cations. The mean bond length averages each kind of bond's median. The formation energy is from the elements' crystals and molecules, whose runs had their own cutoff and k-meshes, with no correction. The electrons' responses are plain r²SCAN's. The spectrum is of independent electrons on a finer mesh, with the empty bands raised by HSE06's shift. Tauc's line is fitted where α is 30,000 to 200,000 per cm, and no gap is given where it ends well below the cells' lowest transitions. The index is at 633 nm, from ε∞ in a finite field, with that spectrum's dispersion.", "check_against_measurements": {"summary": "Against measurements on dense films and bulk glasses of oxides and oxynitrides, this method's mean error, and its root-mean-square error in a change, were: density 1% low and 5% (45 cases); Young's modulus 18% low and 21% (29 cases); index 1% high and 3% (34 cases); dielectric constant κ 3% low and 37% (76 cases); Tauc gap 13% low and 23% (31 cases, and 1 with no value). Over amorphous materials of all sorts, they were 1% high and 2% for 50 bond lengths, and 1% high and 13% for 53 coordination numbers. No formation energy or thermal conductivity was compared.", "properties": {"density": {"bar": "met", "least_change_taken_as_resolved": "12%"}, "Young's modulus": {"bar": "missed, with an error in a change of 21% (23% among films), against a bar of 11% and 64% for predicting no change", "least_change_taken_as_resolved": "26%"}, "refractive index": {"bar": "missed, with an error in a change of 4.1% among films, against a bar of 3.5% and 19% for predicting no change", "least_change_taken_as_resolved": "7%"}, "dielectric constant κ": {"bar": "missed, with an error in a change of 37% (45% among films), against a bar of 15% and 90% for predicting no change", "least_change_taken_as_resolved": "45%"}, "Tauc gap": {"bar": "missed, with an error in a change of 23%, against a bar of 9% and 39% for predicting no change", "least_change_taken_as_resolved": "26%"}, "mean bond length": {"bar": "missed, with an error in a change of 2.7% among films, against a bar of 2% and 22% for predicting no change", "least_change_taken_as_resolved": "4%"}, "mean coordination number": {"bar": "missed, with an error in a change of 13% (15% among films), against a bar of 10% and 69% for predicting no change", "least_change_taken_as_resolved": "17%"}}}, "atoms_in_the_cell": {"B": 8, "O": 64, "Si": 26}, "density_g_per_cm3": 2.217, "youngs_modulus_gpa": 62.549, "mean_coordination": 3.765, "mean_bond_length_angstrom": 1.574, "formation_energy_ev_per_atom": -2.884, "bulk_modulus_gpa": 37.228, "shear_modulus_gpa": 25.635, "failures": [], "structure_from_the_learned_potential": {"cubic_cell_side_angstrom": 11.116, "positions_angstrom": {"B": [[0.133, 3.276, 6.585], [1.585, 2.103, 0.911], [1.827, 0.743, 8.673], [7.834, 3.66, 10.595], [8.127, 10.336, 4.364], [5.25, 10.589, 1.324], [6.334, 6.142, 3.994], [9.745, 6.898, 9.167]], "O": [[7.152, 6.896, 10.52], [4.66, 10.625, 5.827], [0.211, 7.036, 1.711], [10.103, 10.417, 7.775], [8.888, 7.946, 8.9], [10.357, 3.385, 7.604], [7.912, 4.611, 0.45], [6.934, 6.752, 7.778], [5.285, 8.13, 6.197], [5.985, 0.471, 0.777], [0.552, 1.131, 8.952], [4.515, 2.548, 10.964], [2.052, 10.812, 7.8], [8.266, 2.232, 4.727], [2.682, 2.177, 4.578], [3.902, 1.744, 6.857], [3.444, 3.996, 9.008], [7.755, 3.286, 7.02], [10.243, 10.744, 10.413], [8.492, 3.89, 9.422], [6.479, 7.367, 3.418], [10.57, 6.436, 8.196], [3.772, 8.842, 8.248], [2.381, 2.045, 2.017], [1.913, 2.981, 11.019], [0.637, 6.902, 5.823], [1.308, 8.388, 3.602], [4.302, 9.543, 10.55], [6.472, 1.182, 6.489], [6.942, 9.874, 3.955], [4.558, 5.954, 7.535], [4.003, 3.914, 3.146], [9.034, 1.453, 8.703], [5.861, 9.41, 1.699], [6.018, 2.674, 2.119], [6.209, 5.909, 5.346], [1.387, 4.09, 3.265], [10.005, 7.502, 3.926], [5.134, 11.095, 8.417], [4.45, 8.933, 3.866], [2.469, 8.458, 1.198], [10.948, 3.91, 5.405], [0.506, 1.258, 0.832], [11.033, 9.389, 5.563], [3.877, 10.736, 1.523], [1.93, 5.769, 7.841], [2.882, 1.406, 9.219], [6.365, 8.946, 9.078], [10.109, 5.008, 3.09], [8.523, 10.06, 5.647], [3.288, 4.157, 6.294], [7.113, 2.526, 10.797], [2.72, 8.947, 5.947], [10.343, 0.832, 5.589], [8.724, 6.747, 1.667], [1.822, 10.459, 10.828], [1.315, 2.602, 6.793], [6.344, 5.077, 3.146], [5.9, 3.107, 4.832], [1.213, 8.305, 8.007], [10.459, 2.357, 3.377], [8.912, 0.039, 3.55], [9.689, 6.265, 10.375], [0.182, 9.722, 1.547]], "Si": [[7.303, 7.648, 9.078], [3.201, 2.767, 10.04], [3.311, 4.962, 7.701], [1.053, 8.395, 1.999], [8.894, 2.987, 8.15], [2.798, 2.632, 6.113], [10.226, 0.388, 8.962], [10.993, 3.856, 3.789], [4.915, 9.63, 9.066], [5.739, 6.672, 6.701], [2.64, 3.068, 3.229], [8.36, 6.152, 0.207], [10.01, 10.454, 6.18], [9.537, 1.37, 4.264], [0.804, 6.84, 7.44], [4.256, 9.127, 5.45], [0.354, 10.831, 0.365], [7.076, 2.493, 5.772], [2.396, 9.268, 7.517], [3.092, 9.776, 0.471], [5.94, 8.861, 3.212], [10.033, 6.554, 2.594], [5.035, 0.606, 6.924], [5.867, 2.08, 0.615], [0.207, 8.04, 4.748], [5.595, 3.66, 3.325]]}}, "structure_relaxed_by_dft": {"cubic_cell_side_angstrom": 11.129, "positions_angstrom": {"B": [[0.135, 3.268, 6.603], [1.584, 2.105, 0.911], [1.823, 0.742, 8.678], [7.849, 3.662, 10.617], [8.137, 10.354, 4.362], [5.248, 10.601, 1.325], [6.353, 6.154, 3.992], [9.763, 6.907, 9.178]], "O": [[7.173, 6.896, 10.529], [4.687, 10.629, 5.839], [0.218, 7.04, 1.726], [10.106, 10.427, 7.786], [8.903, 7.956, 8.906], [10.369, 3.376, 7.62], [7.938, 4.616, 0.46], [6.947, 6.767, 7.784], [5.278, 8.128, 6.205], [5.982, 0.474, 0.778], [0.543, 1.118, 8.956], [4.517, 2.547, 10.966], [2.053, 10.826, 7.801], [8.284, 2.232, 4.747], [2.682, 2.17, 4.584], [3.907, 1.731, 6.862], [3.436, 3.997, 9.008], [7.762, 3.298, 7.032], [10.246, 10.759, 10.431], [8.502, 3.892, 9.438], [6.498, 7.38, 3.417], [10.596, 6.446, 8.21], [3.778, 8.86, 8.261], [2.378, 2.067, 2.021], [1.911, 2.972, 11.022], [0.636, 6.915, 5.825], [1.311, 8.406, 3.609], [4.301, 9.564, 10.563], [6.483, 1.193, 6.5], [6.948, 9.894, 3.95], [4.58, 5.94, 7.535], [4.003, 3.922, 3.169], [9.036, 1.452, 8.71], [5.853, 9.417, 1.697], [6.005, 2.678, 2.121], [6.235, 5.922, 5.347], [1.387, 4.099, 3.286], [10.015, 7.531, 3.93], [5.146, 11.107, 8.428], [4.461, 8.946, 3.869], [2.469, 8.469, 1.196], [10.964, 3.904, 5.422], [0.507, 1.252, 0.846], [11.043, 9.402, 5.575], [3.871, 10.754, 1.523], [1.944, 5.781, 7.824], [2.88, 1.405, 9.224], [6.37, 8.95, 9.098], [10.124, 5.03, 3.118], [8.53, 10.079, 5.651], [3.296, 4.15, 6.295], [7.114, 2.535, 10.817], [2.726, 8.964, 5.953], [10.357, 0.832, 5.595], [8.741, 6.762, 1.673], [1.817, 10.476, 10.838], [1.324, 2.598, 6.808], [6.348, 5.086, 3.142], [5.917, 3.115, 4.832], [1.222, 8.314, 8.015], [10.47, 2.37, 3.385], [8.929, 0.045, 3.55], [9.705, 6.277, 10.392], [0.181, 9.729, 1.55]], "Si": [[7.316, 7.658, 9.088], [3.199, 2.767, 10.043], [3.32, 4.962, 7.7], [1.057, 8.406, 2.004], [8.903, 2.99, 8.164], [2.803, 2.623, 6.121], [10.226, 0.384, 8.977], [11.004, 3.866, 3.806], [4.924, 9.643, 9.082], [5.754, 6.675, 6.704], [2.639, 3.073, 3.241], [8.379, 6.159, 0.214], [10.019, 10.467, 6.19], [9.553, 1.374, 4.268], [0.81, 6.85, 7.444], [4.263, 9.137, 5.454], [0.347, 10.842, 0.369], [7.088, 2.503, 5.781], [2.402, 9.284, 7.524], [3.087, 9.792, 0.47], [5.952, 8.873, 3.212], [10.046, 6.57, 2.606], [5.05, 0.604, 6.933], [5.865, 2.083, 0.615], [0.209, 8.057, 4.754], [5.596, 3.669, 3.328]]}}, "run_times": ["melt and quench on the learned potential PET-MAD-S 1.6, 6 runs (98 atoms): 2,999 to 7,248 s each on 4 vCPUs (AMD EPYC, Intel Xeon).", "r²SCAN+rVV10 relaxation in VASP, 6 runs (98 atoms): 194 to 592 s each on 16 vCPUs (AMD EPYC, Intel Xeon).", "r²SCAN response to a field in VASP, 4 runs (98 atoms): 731 to 890 s each on 16 vCPUs (Intel Xeon).", "r²SCAN response to a field in VASP (again, by damped steps, as the Born charges had missed their sum rule), 2 runs (98 atoms): 1,344 to 1,503 s each on 16 vCPUs (AMD EPYC, Intel Xeon).", "r²SCAN+rVV10 force constants in VASP, 4 runs (98 atoms): 401 to 591 s each on 16 vCPUs (AMD EPYC, Intel Xeon).", "r²SCAN+rVV10 elastic constants in VASP, 6 runs (98 atoms): 582 to 1,104 s each on 16 vCPUs (AMD EPYC, Intel Xeon).", "HSE06 levels in VASP, 4 runs (98 atoms): 85 to 225 s each on 16 vCPUs (AMD EPYC).", "r²SCAN optical spectrum in VASP, 4 runs (98 atoms): 361 to 467 s each on 16 vCPUs (AMD EPYC, Intel Xeon)."]}